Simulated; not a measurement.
{"material": "amorphous C₇₄Si₂₁O₅ at 2.831 g/cm³", "family": "covalent amorphous films", "design": {"base": "C", "second": "O", "second_percent": 5, "third": "Si", "third_percent": 21, "fourth": null, "fourth_percent": 0, "packing": 97}, "nominal_atomic_percent": {"C": 74.0, "O": 5.0, "Si": 21.0}, "method": "One cell of this glass, which learned potentials quenched from the melt and DFT then relaxed. One cell's values scatter about the glass's. Springs hindered gas molecules from forming while it was hot, and O from bonding to C or H. The density is an input. So fast a quench leaves far more dangling bonds than a real film has, and the composition may really crystallise or unmix. VASP then calculated the cells in r²SCAN+rVV10 at one k-point, without spin. A cell counts as relaxed if no force is over 0.15 eV/Å. A learned potential proposes how the ions follow a strain or a field, and directions in which it slides are pinned. That can leave one cell's modulus a fifth too high. The moduli are Voigt's averages, an upper bound. Neighbours are counted within 0.4 Å of the sum of their covalent radii but not across four-membered rings, and their means are over the atoms other than hydrogen. The mean bond length averages each kind of bond's median, and leaves out bonds to hydrogen. The formation energy is from the elements' crystals and molecules, whose runs had their own cutoff and k-meshes, with no correction. The electrons' responses are plain r²SCAN's. The spectrum is of independent electrons on a finer mesh, with the empty bands raised by HSE06's shift. The index is at 633 nm, from ε∞ in a finite field, with that spectrum's dispersion. A defect's absorption can pull a cell's index below √ε∞.", "check_against_measurements": {"summary": "Against measurements on deposited films, at their measured densities, this method's mean error, and its root-mean-square error in a change, were: Young's modulus 15% high and 31% (9 cases, and 4 with no value); index 31% high and 76% (10 cases, and 7 with no value); dielectric constant κ 4% low and 23% (13 cases, and 1 with no value). Over amorphous materials of all sorts, they were 1% high and 2% for 50 bond lengths, and 1% high and 13% for 53 coordination numbers. The index did no better than predicting no change. No formation energy or thermal conductivity was compared.", "properties": {"Young's modulus": {"bar": "missed, with an error in a change of 31%, against a bar of 22% and 143% for predicting no change", "least_change_taken_as_resolved": "37%"}, "dielectric constant κ": {"bar": "missed, with an error in a change of 23%, against a bar of 15% and 40% for predicting no change", "least_change_taken_as_resolved": "27%"}, "mean bond length": {"bar": "missed, with an error in a change of 2.7% among films, against a bar of 2% and 22% for predicting no change", "least_change_taken_as_resolved": "4%"}, "mean coordination number": {"bar": "missed, with an error in a change of 13% (15% among films), against a bar of 10% and 69% for predicting no change", "least_change_taken_as_resolved": "17%"}}, "failed": {"refractive index": "an error in a change of 76%, against a bar of 3.5% and 18% for predicting no change"}}, "atoms_in_the_cell": {"C": 74, "O": 5, "Si": 21}, "density_g_per_cm3": 2.831, "youngs_modulus_gpa": 278.398, "mean_coordination": 3.42, "mean_bond_length_angstrom": 1.652, "formation_energy_ev_per_atom": 0.302, "pressure_gpa": 7.981, "bulk_modulus_gpa": 207.438, "shear_modulus_gpa": 109.063, "hse06_gap_between_levels_at_gamma_ev": 0.552, "failures": ["It gave no response to a field. Its ε∞ was very uneven or far too large, as a level in the gap can make it, and is left out."], "structure_from_the_learned_potential": {"cubic_cell_side_angstrom": 9.705, "positions_angstrom": {"C": [[6.624, 7.75, 0.97], [3.567, 1.467, 0.146], [3.312, 0.875, 5.138], [7.471, 5.63, 9.621], [4.469, 6.392, 2.209], [1.871, 9.158, 2.863], [4.375, 8.877, 6.86], [4.202, 4.47, 5.084], [1.869, 5.767, 7.035], [1.207, 9.32, 0.132], [5.318, 0.17, 1.514], [8.745, 5.147, 9.539], [9.052, 5.851, 5.129], [6.213, 7.285, 7.092], [0.349, 3.826, 6.249], [5.495, 6.446, 4.348], [8.483, 9.698, 0.316], [3.349, 5.39, 7.371], [0.684, 6.398, 4.811], [5.783, 8.824, 0.611], [1.213, 8.697, 8.445], [7.907, 3.856, 3.268], [5.571, 2.632, 1.116], [1.875, 7.969, 3.624], [6.46, 3.743, 1.163], [3.721, 0.928, 8.374], [1.037, 1.728, 7.268], [9.115, 6.942, 7.549], [7.703, 3.617, 1.943], [3.091, 4.417, 2.554], [5.051, 7.738, 6.457], [9.632, 8.946, 0.948], [3.208, 9.347, 6.013], [8.2, 0.112, 8.698], [7.956, 6.762, 2.788], [6.141, 1.401, 1.473], [3.468, 3.304, 4.741], [3.846, 0.497, 1.292], [0.247, 5.771, 0.45], [7.109, 6.597, 6.278], [1.172, 4.476, 7.176], [0.873, 7.05, 3.492], [6.996, 7.012, 9.553], [5.451, 7.18, 2.998], [5.217, 4.8, 9.112], [3.526, 2.142, 5.603], [4.621, 9.474, 8.11], [6.774, 7.25, 2.304], [1.665, 6.508, 5.775], [9.074, 3.556, 4.065], [0.62, 2.41, 6.167], [9.32, 4.368, 5.167], [4.253, 5.196, 2.806], [8.749, 2.971, 1.145], [5.047, 4.994, 3.988], [2.848, 3.344, 3.473], [1.193, 2.168, 1.905], [7.97, 6.288, 4.157], [0.971, 2.532, 8.59], [2.0, 2.226, 3.146], [6.184, 7.533, 8.486], [3.19, 4.022, 8.18], [1.797, 3.699, 8.154], [4.202, 3.823, 9.24], [0.413, 3.364, 1.527], [4.38, 2.703, 0.33], [4.489, 6.83, 5.45], [0.984, 4.638, 1.194], [4.272, 5.39, 6.181], [8.486, 6.392, 6.488], [2.286, 4.993, 1.568], [6.383, 4.695, 0.178], [6.832, 6.442, 4.904], [5.494, 8.754, 8.96]], "O": [[6.033, 9.335, 4.477], [6.133, 2.24, 4.305], [9.386, 9.186, 6.027], [6.759, 0.97, 6.52], [7.753, 2.838, 8.072]], "Si": [[7.964, 1.256, 1.611], [9.535, 7.112, 1.871], [6.87, 0.934, 4.917], [8.944, 0.122, 4.573], [6.967, 1.376, 8.067], [5.833, 4.232, 6.712], [2.621, 8.782, 1.2], [2.847, 7.715, 5.141], [0.498, 2.089, 4.358], [1.684, 1.508, 0.268], [0.171, 0.224, 2.541], [0.964, 6.771, 8.437], [8.961, 3.336, 9.059], [9.215, 8.766, 7.591], [4.383, 6.381, 8.677], [2.15, 0.23, 7.43], [5.069, 9.038, 3.222], [6.471, 3.85, 4.422], [3.118, 0.694, 3.257], [3.165, 6.579, 0.964], [4.254, 2.473, 7.294]]}}, "structure_relaxed_by_dft": {"cubic_cell_side_angstrom": 9.705, "positions_angstrom": {"C": [[6.608, 7.769, 1.007], [3.539, 1.487, 0.147], [3.282, 0.861, 5.139], [7.494, 5.65, 9.601], [4.459, 6.379, 2.24], [1.912, 9.101, 2.832], [4.353, 8.887, 6.883], [4.16, 4.524, 5.118], [1.839, 5.81, 7.067], [1.188, 9.316, 0.12], [5.275, 0.192, 1.546], [8.763, 5.184, 9.523], [9.033, 5.883, 5.156], [6.185, 7.291, 7.118], [0.351, 3.86, 6.243], [5.466, 6.465, 4.369], [8.463, 9.704, 0.355], [3.319, 5.416, 7.366], [0.669, 6.433, 4.835], [5.762, 8.846, 0.648], [1.188, 8.683, 8.446], [7.908, 3.894, 3.24], [5.561, 2.646, 1.101], [1.905, 7.92, 3.599], [6.457, 3.78, 1.116], [3.651, 0.936, 8.391], [0.974, 1.724, 7.251], [9.09, 6.945, 7.586], [7.688, 3.647, 1.917], [3.094, 4.414, 2.571], [5.013, 7.747, 6.483], [9.616, 8.959, 0.966], [3.189, 9.348, 6.026], [8.199, 0.18, 8.737], [7.94, 6.767, 2.804], [6.094, 1.425, 1.513], [3.493, 3.283, 4.75], [3.808, 0.512, 1.283], [0.264, 5.778, 0.454], [7.096, 6.654, 6.29], [1.163, 4.512, 7.161], [0.883, 7.015, 3.485], [6.96, 7.015, 9.604], [5.426, 7.196, 3.016], [5.401, 4.649, 8.785], [3.575, 2.12, 5.603], [4.629, 9.527, 8.127], [6.751, 7.258, 2.335], [1.629, 6.582, 5.818], [9.073, 3.598, 4.047], [0.608, 2.435, 6.153], [9.314, 4.401, 5.159], [4.27, 5.176, 2.833], [8.707, 2.95, 1.122], [5.069, 4.993, 4.051], [2.858, 3.333, 3.497], [1.159, 2.143, 1.923], [7.941, 6.302, 4.177], [0.952, 2.544, 8.555], [1.993, 2.216, 3.151], [6.133, 7.53, 8.531], [3.179, 4.04, 8.14], [1.8, 3.701, 8.135], [4.257, 3.759, 9.09], [0.401, 3.34, 1.488], [4.379, 2.702, 0.276], [4.46, 6.842, 5.456], [0.989, 4.599, 1.154], [4.035, 5.475, 6.067], [8.471, 6.423, 6.498], [2.304, 4.959, 1.559], [6.442, 4.651, 0.068], [6.807, 6.466, 4.925], [5.454, 8.762, 9.006]], "O": [[6.093, 9.336, 4.421], [6.194, 2.26, 4.419], [9.45, 9.168, 6.036], [6.952, 0.851, 6.462], [7.619, 2.943, 7.95]], "Si": [[7.931, 1.257, 1.674], [9.524, 7.115, 1.869], [6.975, 0.902, 4.855], [9.031, 0.06, 4.548], [6.894, 1.272, 8.012], [6.2, 3.839, 7.087], [2.62, 8.768, 1.16], [2.843, 7.745, 5.138], [0.458, 2.099, 4.346], [1.647, 1.514, 0.255], [0.255, 0.243, 2.525], [0.968, 6.778, 8.47], [8.933, 3.361, 9.03], [9.179, 8.78, 7.617], [4.48, 6.261, 8.67], [2.086, 0.228, 7.42], [5.018, 9.046, 3.252], [6.544, 3.872, 4.475], [3.078, 0.698, 3.283], [3.206, 6.526, 0.924], [4.277, 2.363, 7.288]]}}, "run_times": ["melt and quenches on learned NEPs in LAMMPS, and an anneal on PET-MAD-S 1.6, 6 runs (100 atoms): 5,159 to 7,336 s each on 4 vCPUs (AMD EPYC).", "r²SCAN+rVV10 relaxation in VASP, 3 runs (100 atoms): 401 to 979 s each on 16 vCPUs (AMD EPYC).", "r²SCAN response to a field in VASP (100 atoms): 2,137 s on 16 vCPUs (AMD EPYC).", "a step, with no result: 505 s on 16 vCPUs (AMD EPYC).", "r²SCAN+rVV10 elastic constants in VASP, 3 runs (100 atoms): 471 to 867 s each on 16 vCPUs (AMD EPYC, Intel Xeon).", "HSE06 levels in VASP (100 atoms): 62 s on 16 vCPUs (AMD EPYC).", "r²SCAN optical spectrum in VASP (100 atoms): 181 s on 16 vCPUs (AMD EPYC)."]}